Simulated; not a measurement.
{"property": "capture of carriers at a defect's level", "host": "wurtzite GaN", "formula": "GaN", "space_group": "P6_3mc", "defect": "As on a site of N next to Ca on a site of Ga", "symbol": "As_N–Ca_Ga", "level": "(+2/+1)", "method": "Every value is calculated by DFT, and not measured, in our plane-wave PAW DFT code. Each is under its method's name: the screened hybrid HSE06; DD-r²SCAN, which is r²SCAN with a share of 1/ε∞ = 0.184 of unscreened exact exchange; the middle-range hybrid HISS; or plain r²SCAN, whose gap is too narrow. The cell has 156 sites, on r²SCAN's lattice, with one mean-value k-point and smooth cutoffs centred on 480 eV (HSE06 and HISS) and 510 eV (DD-r²SCAN and r²SCAN). Each charge's start came from a search of many sites, shapes and spins in r²SCAN and HSE06, on an earlier build. HSE06 relaxed those starts. To find two states that a downhill path joins, one charge's structure is then given the other charge and relaxed. Each method relaxed both states at those spins, and followed each along the line through the minima, with closed shells kept unpolarised. Lower electronic states were searched for at both minima's structures, and not at the other points. The points take a looser SCF tolerance than the default, which moved a test's energy by under 0.2 meV. Where the carrier leaves its orbital on the defect, the difference of the two curves is extended as a straight line. Levels have Kumagai and Oba's correction (Phys. Rev. B 89, 195205), and count from that method's own band edges. The ions beyond the cell are added, as a second vibration that a point charge displaces, to the relaxation energies, Huang–Rhys factors, light, barriers and cross-sections. Cross-sections follow Alkauskas, Yan and Van de Walle (Phys. Rev. B 90, 075202), on each method's anharmonic curves. All take HSE06's electron–phonon coupling with the bands within 26 meV of the edge, uncorrected for the cell's charge, and a point charge's Sommerfeld factor at HSE06's harmonic mean mass. That analysis is by our own code. There is no spin–orbit coupling, dispersion term, vibrational entropy or narrowing of the gap by vibrations.", "lab_check": {"result": "This kind missed most of the marks that were set before it was compared with measurements. Only its levels passed. The figures are HSE06's, mostly for Si, Ge and GaN, and no gate oxide or silicon nitride was checked.", "levels": "Passed in HSE06 and DD-r²SCAN, and missed in the other two. 55 of 57 were found, and missed by 0.13 eV on average (10% of the gap), and by up to 0.67. DD-r²SCAN's missed by 0.13, HISS's by 0.18 and r²SCAN's by 0.28. Differences within a host missed by 0.14 eV, which is 90% of their mean size, though those over 0.2 eV had the right sign in 93% of pairs. The only three in oxides (Ga₂O₃ and ZnO) were all about 0.4 eV too shallow (34 to 71% of their depth). HSE06's gaps of GaN and AlN are 8% too narrow, and the other hybrids' 5 to 16% too wide. Oxides' gaps may be further off.", "relaxation_energies": "Missed. 20 were too large by 0.17 eV on average (53% of the measured mean), as an offset and not a factor, and the other hybrids' were larger still. In GaN about 0.07 eV of that comes from how the measured ones are defined. Changes within a host were good to 28%, and those over 0.1 eV had the right sign in 96% of pairs. Ten phonon energies were 37% too low, largely as they leave out the ions beyond the cell.", "light": "Missed. All 16 energies were too low, by 0.45 eV on average (17%; DD-r²SCAN's missed by 12% and HISS's by 11%) and by up to 1.3 in ZnO, though changes over 0.2 eV within a host all had the right sign. Ten widths in GaN were within 11% on average, but their order was unreliable.", "cross_sections": "Missed badly. 30 of 44 got a value. The 16 that release under three times their relaxation energy were off by a median factor of 10, and by up to 10⁵. The other 14 were off by a median factor of about 6,000, and by up to 10¹⁰ or more, nearly all too low, as were all 7 at attractive centres.", "barriers": "Missed. The cross-sections' own had a value for only 11, which missed by 0.02 eV on average, or as much as their size. Of the 16 classical barriers on the curves, 8 were under 0.1 eV, and the rest were 0.12 to 2.3 eV. So a high barrier or a small cross-section here doesn't show that the real capture is slow."}, "known_error": "A random sample, of 69 levels of 25 defects, was repeated in HSE06 in a cell about twice as large, at one k-point. In gaps over 2 eV the levels moved by 0.3% of the gap on average, the relaxation energies by 1.5% of their mean and the barriers by 5% of theirs. In narrower gaps those were 1.3%, 7% and 27%, the last mostly in a few cases. Cross-sections typically moved under twofold, but at worst by over 10⁵ (in Ge). By the later, fuller set of those repeats, about one in nine distances between the minima, and one in seven Huang–Rhys factors, moved by 10% or more. Searching 26 crossings in all coordinates changed their barriers by about 20% of their mean, and lowered 5 by over 0.1 eV. In a small cell, VASP's HSE06 repeated 172 sums of the two relaxation energies to 0.3% of their mean in the wider gaps, and to 0.5% in the narrower. In one more it ended in another electronic state, and was 55% higher. A barrier that rests on an extended curve is rough. Searching 61 defects again, with three times the random moves, found a lower state at 7 of their 183 stable charges (4%).", "definitions": "Q is the mass-weighted distance along the straight line from the higher charge's minimum (x = 0) to the lower's (x = 1). A charge's relaxation energy is its energy at the other's structure above its own minimum. Its phonon energy is from the cell's curvature along Q about that minimum, and its Huang–Rhys factor counts the phonons in its relaxation. A barrier on the curves is the least classical energy at which the two states meet, with the carrier at its band's edge. Tunnelling or a crossing off the line can make a real activation energy far lower, and a repulsive centre's field adds to it. Marcus's is (released − λ)²/4λ, for the mean relaxation energy λ, where the two are within twofold. A capture is inverted if it releases more than the final charge's relaxation energy. Light's energies are vertical ones, between the level and that band's edge. They're given where they lie in the gap and both charges keep the carrier on the defect, and don't show that it glows. A width is at half height, for a Gaussian. It takes one vibration along the line for all those in the cell, and so is narrower than they would give wherever soft and stiff ones both take part. A cross-section is for direct capture by many phonons alone, into one final structure, and is the coefficient over √(3kT/m), with the density-of-states mass. It leaves out capture through excited or hydrogen-like states, other vibrations, Auger capture and light, so a real one can be far larger. The carrier is taken to be in its band, though many oxides trap holes by themselves. A host's atom between the sites, with an empty site beside it, has sometimes just swung aside by about 1 Å, with its bonds whole. A small v is a vacancy.", "notes_with_values_in_HSE06_unless_they_name_another_method": ["Some of these results are doubtful; see the notes after them."], "band_gap_eV": {"HSE06": 3.21, "DD-r²SCAN": 3.69, "HISS": 4.06, "r²SCAN": 2.36}, "level_above_valence_band_eV": {"HSE06": 0.7, "DD-r²SCAN": 0.91, "HISS": 1.01, "r²SCAN": 0.23}, "distance_between_the_minima_u½Å": {"HSE06": 2.74, "DD-r²SCAN": 2.68, "HISS": 2.7, "r²SCAN": 2.67}, "longest_move_of_an_atom_Å": {"HSE06": 0.18, "DD-r²SCAN": 0.17, "HISS": 0.16, "r²SCAN": 0.18}, "part_of_each_relaxation_energy_from_ions_beyond_the_cell_eV": 0.14, "states": [{"charge": 2, "net_spin_μB": 1, "structure_in_HSE06": "One As lies 0.69 Å from a 4-fold site of N, with 1 N at 1.87 Å and 2 Ga at 2.36 to 2.38 Å. One Ca lies between the sites, with 6 N at 2.17 to 2.65 Å, 3 Ga at 2.55 to 2.79 Å and 1 As at 2.76 Å. A 4-fold site of Ga is empty, 1.44 Å from the As and 1.36 Å from the Ca. Those two atoms are 2.76 Å apart. Of the host's other atoms, these have drawn apart: Ga–N from 1.95 to 3.26 Å.", "relaxation_energy_eV": {"HSE06": 0.63, "DD-r²SCAN": 0.65, "HISS": 0.73, "r²SCAN": 0.5}, "phonon_energy_meV": {"HSE06": 25, "DD-r²SCAN": 26, "HISS": 27, "r²SCAN": 23}, "Huang_Rhys_factor": {"HSE06": 21.0, "DD-r²SCAN": 21.0, "HISS": 23.0, "r²SCAN": 17.0}}, {"charge": 1, "net_spin_μB": 0, "structure_in_HSE06": "One As lies 0.62 Å from a 4-fold site of N, with 1 N at 2.01 Å, 3 Ga at 2.32 to 2.59 Å and 1 Ca at 2.70 Å. One Ca lies between the sites, with 6 N at 2.17 to 2.78 Å, 3 Ga at 2.57 to 2.76 Å and 1 As at 2.70 Å. A 4-fold site of Ga is empty, 1.46 Å from the As and 1.25 Å from the Ca. Those two atoms are 2.70 Å apart. Of the host's other atoms, these have drawn apart: Ga–N from 1.95 to 3.00 Å.", "relaxation_energy_eV": {"HSE06": 0.69, "DD-r²SCAN": 0.71, "HISS": 0.78, "r²SCAN": 0.59}, "phonon_energy_meV": {"HSE06": 24, "DD-r²SCAN": 25, "HISS": 27, "r²SCAN": 22}, "Huang_Rhys_factor": {"HSE06": 24.0, "DD-r²SCAN": 24.0, "HISS": 25.0, "r²SCAN": 22.0}}], "electron_capture": {"reaction": "As_N–Ca_Ga(+2) + e⁻ → As_N–Ca_Ga(+1)", "centre": "attractive", "energy_released_eV": {"HSE06": 2.52, "DD-r²SCAN": 2.78, "HISS": 3.05, "r²SCAN": 2.13}, "Marcus's_barrier_eV": {"HSE06": 1.32, "DD-r²SCAN": 1.63, "HISS": 1.74, "r²SCAN": 1.15}, "emitted_light_eV": {"HSE06": 1.83, "DD-r²SCAN": 2.07, "HISS": 2.27, "r²SCAN": 1.54}, "its_width_at_0_K_eV": {"HSE06": 0.39, "DD-r²SCAN": 0.39, "HISS": 0.41, "r²SCAN": 0.37}, "absorbed_light_that_frees_the_carrier_eV": {"HSE06": 3.14, "DD-r²SCAN": 3.43, "HISS": 3.79}, "doubts_on_the_cross_section": "In HSE06 the capture releases over three times its relaxation energy, where one vibration gives far too little, and other routes usually take over. The coupling along the line is very weak, as it is where symmetry forbids it, so other vibrations, or a band just past the edge, may carry the capture. An attractive centre often captures much faster through its hydrogen-like states.", "direct_multiphonon_cross_section_at_300_K_cm²": {"HSE06": "under 1e-24", "DD-r²SCAN": "under 1e-24", "HISS": "under 1e-24", "r²SCAN": "under 1e-24"}, "in_HSE06": {"coupling_eV_per_u½Å": 0.0005, "coupling_taken_at": "As_N–Ca_Ga(+1)", "Sommerfeld_factor_at_300_K": 15.0}}, "hole_capture": {"reaction": "As_N–Ca_Ga(+1) + h⁺ → As_N–Ca_Ga(+2)", "centre": "repulsive", "energy_released_eV": {"HSE06": 0.7, "DD-r²SCAN": 0.91, "HISS": 1.01, "r²SCAN": 0.23}, "barrier_rests_on_an_extended_curve_in": "HSE06, DD-r²SCAN and HISS", "barrier_on_the_curves_eV": {"HSE06": 0.0, "DD-r²SCAN": 0.03, "HISS": 0.03, "r²SCAN": 0.04}, "Marcus's_barrier_eV": {"HSE06": 0.0, "DD-r²SCAN": 0.02, "HISS": 0.02, "r²SCAN": 0.05}, "emitted_light_eV": {"HSE06": 0.07, "DD-r²SCAN": 0.26, "HISS": 0.27}, "absorbed_light_that_frees_the_carrier_eV": {"HSE06": 1.38, "DD-r²SCAN": 1.62, "HISS": 1.79, "r²SCAN": 0.82}, "direct_multiphonon_cross_section_at_300_K_cm²": {"HSE06": 1.7e-16, "DD-r²SCAN": 7.9e-17, "HISS": 7.8e-17, "r²SCAN": 2.8e-17}, "its_range_among_the_hybrids_in_decades": 0.3, "in_HSE06": {"coupling_eV_per_u½Å": 0.033, "coupling_taken_at": "As_N–Ca_Ga(+2)", "Sommerfeld_factor_at_300_K": 0.0056, "coefficient_at_300_K_cm³_per_s": 1.7e-09, "cross_section_cm²": {"150 K": 3.9e-17, "450 K": 3e-16}, "its_activation_energy_near_300_K_eV": 0.04}}, "agreement_between_methods": {"the_level_lies": {"in the gap's lower half": "HSE06, DD-r²SCAN, HISS and r²SCAN"}, "the_lower_barrier_on_the_curves_is": {"the hole's": "HSE06, DD-r²SCAN, HISS and r²SCAN"}, "the_electron's_capture_is": {"inverted": "HSE06, DD-r²SCAN, HISS and r²SCAN"}, "the_hole's_capture_is": {"inverted": "HSE06, DD-r²SCAN and HISS", "not inverted": "r²SCAN"}, "range_of_λ_among_the_hybrids_as_percent_of_its_mean": 14}, "atoms_in_HSE06": {"orbital_that_takes_the_carrier": "By Löwdin's projections at x = 0.5 and one k-point, which can make like atoms differ, it has 41% on As1 (mostly p), 8% on N1 (mostly p), 8% on N2 (mostly p) and 6% on N6 (mostly p), and 4% on the half of the atoms that is furthest from the defect.", "bonds_and_near_distances_that_change_most_Å_from_+2_to_+1": ["Ga4–As1 2.796 → 2.592", "N1–As1 1.873 → 2.011", "N5–Ca1 2.652 → 2.777", "N4–Ca1 2.570 → 2.686", "Ga2–As1 2.382 → 2.319", "As1–Ca1 2.761 → 2.699"], "columns": "atom | place at x = 0, in Å from the defect's middle | move to x = 1, in Å | moments at x = 0 and 1, in μB | Bader charges likewise", "nearest_atoms": ["As1 | -0.97 -0.81 -0.59 | -0.07 0.03 0.01 | 0.40 0.00 | -0.03 -0.40", "Ca1 | 1.05 0.70 0.53 | -0.17 0.03 0.03 | 0.03 0.00 | 1.40 1.39", "N1 | 0.87 -1.07 -0.79 | 0.08 0.05 0.04 | 0.10 0.00 | -1.55 -1.54", "N2 | -0.09 0.09 2.28 | 0.01 0.02 0.13 | 0.07 0.00 | -1.68 -1.73", "N3 | -0.02 2.21 -0.67 | 0.00 0.07 -0.03 | 0.04 0.00 | -1.70 -1.71", "Ga2 | -1.64 -0.74 -2.87 | 0.01 -0.06 0.05 | 0.05 0.00 | 1.52 1.49", "N4 | 3.09 0.10 1.98 | -0.02 0.00 0.00 | 0.00 0.00 | -1.69 -1.69", "N5 | 3.10 1.98 -0.57 | -0.01 0.00 -0.01 | 0.00 0.00 | -1.68 -1.68", "Ga3 | 3.65 0.32 0.17 | -0.14 -0.06 -0.04 | 0.00 0.00 | 1.56 1.57", "Ga4 | -3.44 0.27 0.16 | 0.14 -0.01 0.00 | 0.03 0.00 | 1.59 1.56", "N6 | -1.66 -2.65 -3.21 | 0.00 -0.04 -0.05 | 0.06 0.00 | -1.66 -1.68"]}, "curves_in_HSE06": {"columns": "x | Q in u½Å | the cell's energy in eV above its own minimum, of As_N–Ca_Ga(+2) | of As_N–Ca_Ga(+1). Brackets mark a point that the curve leaves out, as one charge's electrons are changing their state there or before it, and a dash one that wasn't obtained.", "points": ["-1.97 | -5.40 | 2.622 | (5.207)", "-1.49 | -4.07 | 1.419 | 3.600", "-1.01 | -2.76 | 0.619 | 2.290", "-0.52 | -1.41 | 0.154 | 1.274", "0.00 | 0.00 | 0.000 | 0.542", "0.25 | 0.68 | 0.033 | 0.302", "0.50 | 1.37 | 0.129 | 0.133", "0.75 | 2.05 | 0.282 | 0.033", "1.00 | 2.74 | 0.484 | 0.000", "1.51 | 4.14 | (0.971) | 0.138", "2.07 | 5.66 | – | 0.602", "2.63 | 7.19 | – | 1.409", "3.20 | 8.75 | – | 2.619"]}, "host_crystal": {"primitive_cell_Å": ["3.1839 0.0000 0.0000", "-1.5920 2.7574 0.0000", "0.0000 0.0000 5.1846"], "supercell_matrix": [[3, -1, 1], [-2, -3, 2], [1, -2, -2]], "nearest_image_Å": 12.6, "means_over_directions_in_r²SCAN": {"optical_permittivity": 5.43, "static_permittivity": 9.95, "mean_longitudinal_optical_phonon_meV": 91}, "masses_of_one_band_and_valley_in_HSE06": {"electron": {"density_of_states": 0.2, "harmonic_mean": 0.2}, "hole": {"density_of_states": 1.4, "harmonic_mean": 0.51}}}, "notes_on_the_results": {"notes_with_values_in_HSE06_unless_they_name_another_method": ["In As_N–Ca_Ga(+2), Ca has left its site.", "This As_N–Ca_Ga(+1) lies 0.17 eV above the lowest that was found at that charge, and so is metastable. The level between the two charges' lowest states is at 0.53 eV from the valence band's edge.", "In As_N–Ca_Ga(+1), Ca has left its site."]}, "run_times": ["HSE06 relaxation and search for lower electronic states in our DFT code, 4 runs (156 atoms): 24 to 38 s each on one H100.", "HSE06 in our DFT code: both charges' relaxations, the points of both curves, and the searches for lower electronic states (156 atoms): 154 s on one H100.", "HSE06 relaxation of the perfect supercell, and band edges in the primitive cell, in our DFT code (156 atoms): 19 s on one H200.", "HSE06 electron–phonon couplings with the band edges in our DFT code (156 atoms): 124 s on one H100.", "DD-r²SCAN in our DFT code: both charges' relaxations, the points of both curves, and the searches for lower electronic states (156 atoms): 192 s on one H100.", "DD-r²SCAN relaxation of the perfect supercell, and band edges in the primitive cell, in our DFT code (156 atoms): 17 s on one H200.", "HISS in our DFT code: both charges' relaxations, the points of both curves, and the searches for lower electronic states (156 atoms): 206 s on one H100.", "HISS relaxation of the perfect supercell, and band edges in the primitive cell, in our DFT code (156 atoms): 28 s on one H200.", "r²SCAN in our DFT code: both charges' relaxations, the points of both curves, and the searches for lower electronic states (156 atoms): 633 s on 32 vCPUs (Intel Xeon 6975P-C).", "r²SCAN relaxation of the perfect supercell, and band edges in the primitive cell, in our DFT code (156 atoms): 12 s on one H200."]}